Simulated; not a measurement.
{"formula": "MgPt4P6", "space_group": "C2/c", "property": "relaxed structure and formation energy", "method": {"name": "r²SCAN", "program": "our DFT code", "known_error": "On compounds other than oxides and halides in our tests, it missed measured formation enthalpies by 0.06 eV per atom and volumes by 1.6% on average. Its competing phases and elements may have used any of our builds. Put on one zero, their energies agreed within 0.13 meV per atom in nine of ten, but about one magnetic run in fifty ended in another state."}, "notes": ["A learned potential took the relaxation's first steps, and DFT finished it. No distortion of lower symmetry was looked for, except any that an order of spins or orbitals brings, so the crystal may be unstable against one.", "The values with spin–orbit coupling rest on a further run, with no atom moved. All the others leave it out. In our tests on six compounds, our DFT code and VASP differed by 0.01 eV per atom on average in the coupling's effect on the formation energy.", "The hull is built from a list of measured and predicted phases of these elements, in the same method. Most of those were relaxed by a learned potential and then loosely by DFT, which in a few left the potential's cell as it was.", "In our tests the cohesive energies of 22 transition metals missed by 0.4 eV per atom on average, and a compound carries its elements' errors in proportion.", "The states at the Fermi level are averaged over about 0.1 eV.", "A label such as Pt1 counts that element's sites, in the structure's order.", "The formation energy is relative to hcp Mg, fcc Pt and black P (measured enthalpies usually start from red P or else from white P, which lies higher).", "Our list of phases has no other structure of this formula, so none was compared."], "values": {"formation_energy_eV_per_atom": -0.78, "energy_above_hull_meV_per_atom": 35, "cohesive_energy_eV_per_atom": 4.85, "band_gap_eV": 0.0, "states_at_fermi_level_per_eV_per_atom": 0.08, "unenhanced_sommerfeld_coefficient_mJ_per_K2_per_mol_of_atoms": 0.19, "density_g_per_cm3": 8.94, "volume_Å3_per_atom": 16.72, "magnetic_order": "none", "formation_energy_with_spin_orbit_eV_per_atom": -0.769, "band_gap_with_spin_orbit_eV": 0.0, "states_at_fermi_level_with_spin_orbit_per_eV_per_atom": 0.07, "dimensions_of_bonding": 3, "is_polar": false, "nearest_neighbours_Å": {"P–P": 2.16, "Pt–P": 2.34, "Mg–Pt": 2.75}, "neighbours": {"Mg": "6 Pt (2 at 2.75, 2 at 2.94 and 2 at 3.00 Å) and 2 P at 3.25 Å [4 more P at 3.55 to 3.58 Å]", "Pt1 and Pt3": "4 P at 2.34 to 2.39 Å and 2 Mg at 2.75 to 3.00 Å [PtP₄, with angles of 88 to 180°]", "Pt2": "6 P (2 at 2.37 and 4 at 2.39 Å) [PtP₆ octahedron, angles 83 to 97°]", "P1": "1 P at 2.21 Å, 3 Pt (1 at 2.37 and 2 at 2.39 Å) and 1 Mg at 3.25 Å", "P2 and P3": "1 P at 2.16 to 2.18 Å and 3 Pt at 2.34 to 2.39 Å"}, "shortest_distances_of_other_pairs_Å": {"Pt–Pt": 3.57}, "lowest_mixture_of_other_formulas": [{"formula": "PtP2", "space_group": "Pa-3", "share_of_atoms": 0.818, "formation_energy_eV_per_atom": -0.794, "structure_is_from": "the Materials Project"}, {"formula": "MgPt", "space_group": "P4/mmm", "share_of_atoms": 0.182, "formation_energy_eV_per_atom": -0.912, "structure_is_by_analogy": true}], "energy_above_that_mixture_meV_per_atom": 35}, "structure": {"cell": {"a": 8.091, "b": 7.957, "c": 11.428, "beta": 90.99}, "sites": [["Mg", "4e", 0, 0.0897, 0.25], ["Pt", "4a", 0, 0, 0], ["Pt", "4b", 0, 0.5, 0], ["Pt", "8f", 0.2204, 0.214, 0.7499], ["P", "8f", 0.1109, 0.4823, 0.6952], ["P", "8f", 0.1375, 0.2463, 0.9476], ["P", "8f", 0.2478, 0.3629, 0.4458]], "relaxed_in": "r²SCAN", "before_relaxation": {"source": "a guess, made by putting other elements into another crystal's structure, and relaxing or resizing it with learned potentials", "space_group": "C2/c", "cell": {"a": 8.161, "b": 7.97, "c": 11.416, "beta": 90.69}, "sites": [["Mg", "4e", 0, 0.0932, 0.25], ["Pt", "4a", 0, 0, 0], ["Pt", "4b", 0, 0.5, 0], ["Pt", "8f", 0.225, 0.2143, 0.7501], ["P", "8f", 0.1109, 0.4805, 0.6953], ["P", "8f", 0.1381, 0.247, 0.9474], ["P", "8f", 0.2482, 0.3646, 0.4465]]}}, "notes_on_the_results": {"notes": ["Through their 4 P, Pt1 and Pt3 each share corners with 8 Pt (Pt–P–Pt 105 to 119°). Through its 6 P, Pt2 shares corners with 12 Pt (Pt–P–Pt 114 to 119°). That count leaves out Mg.", "The relaxed crystal is itself among the listed phases, one built by analogy with a form of SrPt₄P₆.", "No lower state came from starting with parallel spins.", "It has no gap, as the valence and conduction bands overlap, by at least 0.24 eV.", "With spin–orbit coupling it has no gap, as the valence and conduction bands overlap by at least 0.17 eV. Without it there is none, as they overlap by at least 0.24 eV. The two overlaps come from different k-points, so a change in them needn't all be the coupling's."]}, "run_times": {"relaxation_and_ground_state": ["The learned potential PET-MAD, first guess at the structure, which DFT may not use (22 atoms): 10 s on 4 vCPUs (AMD EPYC).", "Our DFT code, r²SCAN single point (22 atoms, 30 k-points, spin-polarised): 24 s on 4 vCPUs (AMD EPYC).", "Our DFT code, r²SCAN single point, 4 runs (22 atoms): from 7 s (96 k-points, light settings) to 20 s (240 k-points) on 16 vCPUs (AMD EPYC), summing to 51 s.", "Our DFT code, r²SCAN relaxation (22 atoms, 100 k-points, 6 steps): 21 s on 16 vCPUs (AMD EPYC).", "Our DFT code, r²SCAN single point with band energies, 3 runs (22 atoms, 128 k-points): from 12 s (bands at 27 k-points) to 32 s (bands at 183 k-points) on 16 vCPUs (AMD EPYC), summing to 57 s.", "Our DFT code, r²SCAN single point with density of states (22 atoms, 50 k-points, 400-point k-mesh for the density of states): 16 s on 16 vCPUs (AMD EPYC).", "Our DFT code, r²SCAN+SOC single point with density of states (22 atoms, 50 k-points, 400-point k-mesh for the density of states): 6.6 min on 16 vCPUs (AMD EPYC).", "Our DFT code, r²SCAN+SOC single point with band energies (22 atoms, 50 k-points, bands at 14 k-points): 22 s on 16 vCPUs (AMD EPYC).", "Together these used 2.5 vCPU-hours."]}}